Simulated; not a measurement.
{"formula": "HgNpSnBr6", "space_group": "P312", "property": "effective masses", "method": {"name": "r²SCAN+rVV10 without spin–orbit coupling or phonons, as the bare bands' conductivity masses, averaged over each edge's carriers at 300 K", "program": "The DFT code and BoltzTraP2 26.3.1", "known_error": "We have no test on magnets or on bands as narrow as its electrons', whose masses depend strongly on the functional, and whose real carriers often hop as small polarons."}, "notes": ["A carrier's mass is the harmonic mean over directions.", "The distance to the next band is the least at one k-point, among the states within 0.1 eV of the edge.", "A density-of-states mass is that of one band with both spins which would hold as many carriers.", "The moments are held in their order, which a real crystal may have lost at 300 K. Another order, even of nearly the same energy, can halve or double a heavy mass.", "In reality an actinide's 5f bands are much changed by spin–orbit coupling and by correlation, which are left out, so the figures for any edge that is made of them are only a rough guide.", "The remaining notes are on the crystal's structure and ground state.", "A partly filled 5f shell has several states in r²SCAN, and a calculation can end in one that is up to 0.1 eV per atom above the lowest, with another gap and another ranking of the magnetic orders.", "The ground state's moments on neptunium are the spins alone, without the orbital moments that spin–orbit coupling brings. The real moments on neptunium, and their order, may be quite different, or they may vanish.", "r²SCAN puts the filled 5f levels of neptunium too high and the empty ones too low, so the real gap may be much wider than r²SCAN's, as it was by 1.5 to 2 eV in our tests of three dioxides.", "r²SCAN+rVV10 can choose the wrong magnetic order, or give one to a crystal that really has none."], "caution": "Some of these results are doubtful; see the notes after them.", "structure": {"cell": {"a": 7.531, "c": 7.118}, "sites": [["Hg", "1a", 0, 0, 0], ["Np", "1d", "1/3", "2/3", 0.5], ["Sn", "1f", "2/3", "1/3", 0.5], ["Br", "6l", 0.0182, 0.3822, 0.274]], "relaxed_in": "r²SCAN+rVV10", "starting_structure": "a calculated one from the Alexandria database"}, "values": {"electron_mass_mₑ": 19, "electron_masses_by_direction_mₑ": {"in the ab plane": 21, "along c": 17}, "electron_density_of_states_mass_mₑ": 13, "effective_density_of_conduction_states_at_300_K_per_cm3": 1.1e+21, "conduction_bottom_at": "L", "distance_to_the_next_conduction_band_of_its_spin_eV": 0.0, "distance_to_the_conduction_bottom_of_the_other_spin_eV": 0.68, "hole_mass_mₑ": 1.2, "hole_masses_by_direction_mₑ": {"in the ab plane": 1.2, "along c": 1.3}, "hole_density_of_states_mass_mₑ": 0.72, "effective_density_of_valence_states_at_300_K_per_cm3": 1.5e+19, "valence_top_at": "Γ", "distance_to_the_next_valence_band_of_its_spin_eV": 1.21, "distance_to_the_valence_top_of_the_other_spin_eV": 0.21}, "ground_state": {"method": "r²SCAN+rVV10", "program": "dft", "energy_above_hull_meV_per_atom": 152, "magnetic_order": "ferromagnetic", "kind_of_order_is_decided_in_this_method": false}, "notes_on_the_results": {"notes": ["The gap of these bands, 0.40 eV, is well under HSE06's, 1.04, so their edges may be other states than the real ones, or have other shapes.", "The remaining notes are on the crystal's structure and ground state.", "The crystal's relaxation moved far from the starting structure.", "The crystal's strongest bonds, judged by their lengths, formed layers before its relaxation, and now form a three-dimensional network.", "The magnetic order is undecided, since the lowest states are too close to rank with confidence.", "The gap depends on the order: in r²SCAN+rVV10 and on the same k-points, another state, with opposed spins and no net moment, has a gap that is 0.10 eV wider."]}, "run_times": {"this_property": ["r²SCAN+rVV10 single point with band energies, 5 runs (9 atoms, 150 k-points, spin-polarised): from 30 s (bands at 24 k-points) to 2.6 min (bands at 320 k-points) on 16 vCPUs, summing to 8.2 min.", "BoltzTraP2, band interpolation and Boltzmann transport (9 atoms, 6 bands, 180 irreducible k-points): 4 s on 4 vCPUs (Intel Xeon).", "Together these used 2.2 vCPU-hours."]}}